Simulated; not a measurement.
{"fragment": "CH3C(CH)CH", "formula": "C4H5", "face": "Mo(321)", "about": "Part of a network of reactions for the thermal atomic layer deposition of Mo on itself. The slab was cut from the crystal at rev-vdW-DF2's lattice (a = 3.149 Å), and is 8.2 Å thick, with its lowest 45% of atoms held. It has narrow (110) terraces, between close-packed steps. In rev-vdW-DF2's tests of this slab with Cl, CO and an adatom, a finer k-mesh than the energies' moved an energy of adsorption by up to 0.02 eV (0.9%), a wider cell (where the site was the same) by 0.010 eV (0.5%), and more held layers by 0.007 eV (0.4%), where the percentages are of those energies' mean size.", "method": "Plane-wave PAW DFT. rev-vdW-DF2 made the structures and vibrations, from starts that learned potentials proposed, and r²SCAN+rVV10, optB88-vdW and RPBE are single points on those structures. optB88-vdW is close kin to rev-vdW-DF2, so their agreement shows little, and RPBE has no dispersion, so it binds large fragments too weakly. A star marks what is adsorbed. Each fragment is alone in its cell on a clean face, where a film that grows is crowded and rough. Energies are electronic, with no zero-point energy unless they say so. The slab is Mo66, with its lowest 30 atoms held, in a cell of 1.11 nm² by 25 Å, with a dipole correction. Its k-mesh is 2×2 shifted for structures and 3×3 for energies, which are extrapolated from a Gaussian smearing of 0.2 eV. Each energy had a search for lower electronic states. rev-vdW-DF2's also tested for a magnet, and the other methods have spin only where it found one. Free molecules and solids were relaxed in rev-vdW-DF2 too, in cells and meshes of their own, and each method has one cutoff for them and the slab. Atoms count as bonded within 1.22 times the sum of their covalent radii plus 0.1 Å, and hollows of different stacking aren't told apart. Wavenumbers are with the slab held still, so by the reduced mass the stretch of a bond to one of its atoms is too low, by up to about half where that atom is much the lighter.", "search": "The learned potential PET-MAD relaxed 112 starts, which were made by docking it at random sites. It then tried 64 changes to the lowest. Another learned potential relaxed 144 more starts. DFT relaxed 5 of the proposed structures.", "known_errors": ["Against 9 binding energies of H, O and small molecules on Ru, Rh and Ir, derived from measurements, the mean absolute error was 0.33 eV (29% of the mean size) in rev-vdW-DF2, 0.49 (43%) in r²SCAN+rVV10, 0.33 (29%) in optB88-vdW and 0.29 (25%) in RPBE. In rev-vdW-DF2, all of them were too strong. RPBE's error is mostly that of NH₃ and two alkanes, which it binds too weakly or not at all. In rev-vdW-DF2, 7 differences between them of over 0.2 eV (0.61 on average) were 25% off, and 100% had the right sign. So rev-vdW-DF2 missed our pass mark (0.2 eV and 25%, with differences under 50% off and 85% right in sign). Trends between faces are barely tested. No measured case had a halogen, a precursor or a large ligand, or was on Mo or a compound.", "A random 75 early fragments were searched again, about three times as hard and from another seed. In rev-vdW-DF2 that found a state over 0.1 eV lower (3% of a mean formation energy) in 6 of them, by at most 0.8 eV. The larger ones among them had had about 50 to 65 starts on PET-MAD, where later ones have 112."], "first_starts_that_became_something_else_on_PET-MAD": {"CH3C(C)CH* + H*": 5, "cyclo[C(CH3)CHCH]*": 1}, "formation_energy_eV": {"reaction": "4 CH4(g) → CH3C(CH)CH* + 5.5 H2(g)", "rev-vdW-DF2": 1.99, "r²SCAN+rVV10": 2.26, "optB88-vdW": 2.1, "RPBE": 3.38, "range": "1.39 eV, 57% of their mean size (0.27 eV without RPBE)", "signs": "agree"}, "in_rev-vdW-DF2": {"bonded": "C to 3 Mo (×2); C to 2 Mo", "bonds_to_the_slab_Å": {"C1–Mo(s)": [2.21, 2.23, 2.32], "C3–Mo(s)": [2.31, 2.33], "C4–Mo(s)": [2.22, 2.23, 2.29]}, "own_bonds_Å": {"C1–H2": 1.09, "C1–C3": 1.46, "C3–C4": 1.46, "C4–H5": 1.1, "C3–C6": 1.51, "C6–H7": 1.1, "C6–H8": 1.1, "C6–H9": 1.1}, "bader_charge_e": -1.32, "bader_charges_e": {"C1": -0.63, "H2": 0.05, "C3": -0.2, "C4": -0.66, "H5": 0.05, "C6": 0.04, "H7": 0.01, "H8": 0.02, "H9": 0.01}, "work_function_eV": {"clean": 4.45, "with_it": 4.05}, "d_band_centre_of_the_bonded_atoms_when_clean_eV": -0.18, "largest_move_of_a_slab_atom_Å": 0.31, "wavenumbers_cm-1": "74 110 130 273 324 350 370 489 527 582 773 796 797 969 982 1008 1025 1217 1260 1352 1429 1431 2940 2961 3004 3023 3028", "poses_and_their_eV_above_it_on_the_structures_mesh": [["C to 3 Mo (×2); C to 2 Mo", 0.0], ["C to 3 Mo (×2); C to 1 Mo; H to 1 Mo", 0.18], ["C to 3 Mo (×2); C to 1 Mo", 0.27], ["C to 3 Mo (×2); C to 2 Mo", 0.42], ["C to 3 Mo (×3)", 0.47]], "structure_Å": "C1 0.00 0.00 0.90; H2 0.70 0.65 1.44; C3 -0.76 -0.89 1.78; C4 -1.73 -1.81 1.20; H5 -2.26 -2.43 1.94; C6 -0.57 -0.83 3.28; H7 -0.67 -1.83 3.72; H8 -1.34 -0.18 3.73; H9 0.41 -0.42 3.53; Mo(s) 0.19 0.70 -1.31; Mo(s) -2.06 0.10 0.11; Mo(s) 0.23 -2.04 0.04; Mo(s) -2.78 -2.42 -0.68"}, "run_times": ["a search for a fragment's poses with the learned potential PET-MAD (75 atoms): 312 s on 16 vCPUs (Intel Xeon).", "relaxations with a learned potential, and not DFT (75 atoms): 14 s on one shared H100.", "rev-vdW-DF2 relaxation of a slab, 6 runs (66 to 75 atoms): 29 to 495 s each on 16 vCPUs (AMD EPYC, Intel Xeon).", "rev-vdW-DF2 single point on a slab, with a search for lower electronic states, 3 runs (66 to 75 atoms): 16 to 912 s each on 16 vCPUs (AMD EPYC).", "r²SCAN+rVV10 single point on a slab, with a search for lower electronic states, 2 runs (66 to 75 atoms): 117 to 203 s each on 16 vCPUs (AMD EPYC, Intel Xeon).", "optB88-vdW single point on a slab, with a search for lower electronic states, 2 runs (66 to 75 atoms): 36 to 58 s each on 16 vCPUs (AMD EPYC).", "RPBE single point on a slab, with a search for lower electronic states, 2 runs (66 to 75 atoms): 34 to 88 s each on 16 vCPUs (AMD EPYC).", "rev-vdW-DF2 force constants of an adsorbate by finite differences in the DFT code, 2 runs (75 atoms): 476 to 536 s each on 16 vCPUs (AMD EPYC)."]}